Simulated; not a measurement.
{"formula": "C16H14F2N2O2", "space_group": "P-1", "property": "effective masses", "method": {"name": "r²SCAN+rVV10 without spin–orbit coupling or phonons, as the bare bands' conductivity masses, averaged over each edge's carriers at 300 K", "program": "The DFT code and BoltzTraP2 26.3.1"}, "notes": ["A carrier's mass is the harmonic mean over directions.", "The distance to the next band is the least at one k-point, among the states within 0.1 eV of the edge.", "A density-of-states mass gives the effective density of states at 300 K, and can lie under the conductivity mass where a band isn't parabolic.", "Coordinates of k are in the reciprocal axes of the conventional cell.", "The remaining notes are on the crystal's structure and ground state.", "In a crystal of molecules, the gap in r²SCAN+rVV10 was typically 35 to 45% narrower than by G₀W₀ in our tests."], "structure": {"cell": {"a": 4.991, "b": 11.275, "c": 12.035, "alpha": 87.4, "beta": 89.43, "gamma": 78.43}, "sites": [["C", "2i", 0.0193, 0.4743, 0.3501], ["C", "2i", 0.0157, 0.3235, 0.0778], ["C", "2i", 0.0652, 0.1523, 0.961], ["C", "2i", 0.0967, 0.5763, 0.7478], ["C", "2i", 0.1217, 0.78, 0.1134], ["C", "2i", 0.1328, 0.2031, 0.0575], ["C", "2i", 0.1753, 0.6098, 0.9961], ["C", "2i", 0.2445, 0.6613, 0.0916], ["C", "2i", 0.2391, 0.1276, 0.6255], ["C", "2i", 0.2468, 0.141, 0.2626], ["C", "2i", 0.251, 0.1141, 0.5113], ["C", "2i", 0.3308, 0.129, 0.139], ["C", "2i", 0.3885, 0.2027, 0.6749], ["C", "2i", 0.4149, 0.1762, 0.4461], ["C", "2i", 0.4328, 0.7493, 0.5048], ["C", "2i", 0.4465, 0.7363, 0.3906], ["H", "2i", 0.0207, 0.5775, 0.5749], ["H", "2i", 0.0901, 0.4324, 0.6411], ["H", "2i", 0.1142, 0.0775, 0.6756], ["H", "2i", 0.1555, 0.0591, 0.9452], ["H", "2i", 0.1381, 0.0549, 0.4726], ["H", "2i", 0.1732, 0.8209, 0.1877], ["H", "2i", 0.2386, 0.4706, 0.3431], ["H", "2i", 0.2645, 0.5169, 0.9784], ["H", "2i", 0.2891, 0.3797, 0.1872], ["H", "2i", 0.3057, 0.7025, 0.557], ["H", "2i", 0.328, 0.678, 0.353], ["H", "2i", 0.392, 0.608, 0.1493], ["H", "2i", 0.3757, 0.2132, 0.764], ["H", "2i", 0.3765, 0.8272, 0.704], ["O", "2i", 0.018, 0.1265, 0.2901], ["O", "2i", 0.3422, 0.5776, 0.7553], ["N", "2i", 0.0891, 0.3775, 0.174], ["N", "2i", 0.441, 0.1634, 0.3303], ["F", "2i", 0.3614, 0.0083, 0.1194], ["F", "2i", 0.4145, 0.8439, 0.8767]], "relaxed_in": "r²SCAN+rVV10", "starting_structure": "a measured one from the Crystallography Open Database"}, "values": {"electron_mass_mₑ": 6.7, "electron_masses_by_direction_mₑ": {"at 16° from [101]": 3.5, "at 20° from the normal to the ac plane": 7.8, "at 20° from the normal to the bc plane": 37}, "electron_density_of_states_mass_mₑ": 7.1, "effective_density_of_conduction_states_at_300_K_per_cm3": 4.8e+20, "conduction_bottom_at": "near k = (0.13, 0.46, −0.17)", "distance_to_the_next_conduction_band_eV": 0.07, "hole_mass_mₑ": 9.0, "hole_masses_by_direction_mₑ": {"at 3° from the normal to the bc plane": 4.8, "at 4° from b": 10, "at 3° from the normal to the ab plane": 42}, "hole_density_of_states_mass_mₑ": 5.6, "effective_density_of_valence_states_at_300_K_per_cm3": 3.3e+20, "valence_top_at": "zone-boundary point k = (0, 0.5, 0.5)", "distance_to_the_next_valence_band_eV": 0.18}, "ground_state": {"method": "r²SCAN+rVV10", "program": "dft", "energy_above_hull_meV_per_atom": 238, "magnetic_order": "none"}, "notes_on_the_results": {"on_the_method": {"known_error": "We have no test on crystals of molecules or on bands as narrow as its electrons' and holes', whose masses depend strongly on the functional, and whose real carriers often hop as small polarons."}}, "run_times": {"this_property": ["r²SCAN+rVV10 single point with band energies, 5 runs (72 atoms, 16 k-points): from 6 s (bands at 1 k-point) to 3.0 min (bands at 320 k-points) on 16 vCPUs, summing to 9.2 min.", "BoltzTraP2, band interpolation and Boltzmann transport (72 atoms, 10 bands, 296 irreducible k-points): 3 s on 4 vCPUs (AMD EPYC).", "Together these used 2.5 vCPU-hours."]}}